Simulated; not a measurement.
{"formula": "BaPt2Ga2", "space_group": "P4/nmm", "property": "electric field gradients and quadrupole couplings", "method": {"name": "r²SCAN", "program": "dft", "known_error": "These runs use's own PAW data, which differ from the ground state's."}, "notes": ["The gradients are for atoms at rest. Vzz is the tensor's principal value of largest size. A coupling is the size of eQVzz/h, for the isotope's tabulated quadrupole moment Q (Stone, IAEA, INDC(NDS)-0833, 2021). A site's number counts its element's sites in the structure's order.", "Spin–orbit coupling is left out, which can move the gradients at and beside Pt. In our tests it moved some heavy elements' by next to nothing, and Bi's in Bi₂Se₃ by over half."], "caution": "Some of these results are doubtful; see the notes after them.", "values": {"sites": {"Ba": {"Vzz_1e21_V_per_m2": -0.87, "asymmetry": 0.0, "isotope": "137Ba", "quadrupole_coupling_size_MHz": 4.94, "highest_NQR_line_MHz": 2.47}, "Pt1": {"Vzz_1e21_V_per_m2": 21.4, "asymmetry": 0.0, "Vzz_axis": "along c"}, "Pt2": {"Vzz_1e21_V_per_m2": -14.1, "asymmetry": 0.0, "Vzz_axis": "along c (towards a neighbouring Ga)"}, "Ga1": {"Vzz_1e21_V_per_m2": -0.45, "asymmetry": 0.0, "isotope": "69Ga", "quadrupole_coupling_size_MHz": 1.86, "highest_NQR_line_MHz": 0.93}, "Ga2": {"Vzz_1e21_V_per_m2": -3.07, "asymmetry": 0.0, "isotope": "69Ga", "quadrupole_coupling_size_MHz": 12.7, "highest_NQR_line_MHz": 6.34}}}, "structure": {"origin_choice": 2, "cell": {"a": 4.497, "c": 10.39}, "sites": [["Ba", "2c", 0.25, 0.25, 0.2467], ["Pt", "2a", 0.75, 0.25, 0], ["Pt", "2c", 0.25, 0.25, 0.6245], ["Ga", "2b", 0.75, 0.25, 0.5], ["Ga", "2c", 0.25, 0.25, 0.8811]], "relaxed_in": "r²SCAN", "starting_structure": "a calculated one from the Alexandria database"}, "ground_state": {"method": "r²SCAN", "program": "dft", "energy_above_hull_meV_per_atom": 48, "magnetic_order": "none"}, "notes_on_the_results": {"notes": ["By Löwdin's projections in the DFT code, Pt1's d orbitals hold 9.06 electrons, and dxy + dx²−y² − (dxz + dyz)/2 − dz² is −0.08, with z along the axis of Vzz; Pt2's d orbitals hold 9.05 electrons, and dxy + dx²−y² − (dxz + dyz)/2 − dz² is −0.02, with z along the axis of Vzz. These counts move charge from anions to cations, so they compare only between sites with like neighbours, and to about 0.03 electron. A positive imbalance makes Vzz more positive, but uneven p orbitals, which aren't counted, often outweigh it.", "The gradient at Pt1 and Pt2 is what is left of large parts that cancel.", "At Ba, Ga1 and Ga2, a coarser mesh of k-points may change the gradient by up to a quarter, or by 0.04 × 10²¹ V/m² where it is small.", "We haven't compared a gradient at Pt1 and Pt2 with measurement, so the known error doesn't cover it.", "The remaining notes are on the crystal's structure and ground state.", "The crystal lies 48 meV per atom above another structure of this formula, one from the Materials Project in space group P2_1/c."]}, "run_times": {"this_property": ["r²SCAN single point with electric field gradients (10 atoms, 1,960 k-points): 44 s on 4 vCPUs (Intel Xeon).", "r²SCAN single point with electric field gradients on a coarser k-mesh as a check (10 atoms, 864 k-points): 29 s on 4 vCPUs (Intel Xeon).", "r²SCAN single point (10 atoms, 432 k-points): 38 s on 4 vCPUs (Intel Xeon).", "Together these used 7.4 vCPU-minutes."]}}